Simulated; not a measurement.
{"formula": "Pb5ZnGa6S15", "space_group": "Ama2", "property": "Bader charges", "method": {"name": "r²SCAN, with Bader's analysis of the density", "program": "our DFT code", "known_error": "In our tests on over 100 crystals, our DFT code's and VASP's mean charges of an element differed by 0.01 e in the median, and by about 0.3 e at most, in perchlorates, where our DFT code's match a calculation with all the electrons."}, "notes": ["A Bader charge is not an oxidation state: in a salt it's usually smaller, and in an alloy it also counts how the atoms share the space.", "Our own script averages the atoms' charges, and gives any maximum of the density on a bond between two like atoms of a non-metal or metalloid to those atoms.", "The values leave out spin–orbit coupling.", "The remaining notes are on the crystal's structure and ground state.", "The gap in r²SCAN is typically 20 to 30% too narrow, by our tests.", "With spin–orbit coupling a gap in r²SCAN is usually too narrow, so it needn't be nearer the real one than the gap without."], "caution": "The crystal's structure or ground state is in some doubt; see the notes after the results.", "structure": {"cell": {"a": 22.321, "b": 18.152, "c": 6.303}, "sites": [["Pb", "4b", 0.25, 0.1539, 0], ["Pb", "8c", 0.1073, 0.1464, 0.448], ["Pb", "8c", 0.1116, 0.3648, 0.8377], ["Zn", "4a", 0, 0, 0.8696], ["Ga", "4b", 0.25, 0.3101, 0.4518], ["Ga", "4b", 0.25, 0.4714, 0.7926], ["Ga", "8c", 0.028, 0.1959, 0.9314], ["Ga", "8c", 0.1631, 0.4711, 0.3164], ["S", "4b", 0.25, 0.0126, 0.6418], ["S", "4b", 0.25, 0.1867, 0.4232], ["S", "4b", 0.25, 0.347, 0.8062], ["S", "8c", 0.0007, 0.4025, 0.6118], ["S", "8c", 0.0096, 0.3074, 0.0896], ["S", "8c", 0.0824, 0.0083, 0.6314], ["S", "8c", 0.1272, 0.2073, 0.8523], ["S", "8c", 0.1584, 0.3478, 0.3328], ["S", "8c", 0.1691, 0.026, 0.1407]], "relaxed_in": "r²SCAN", "starting_structure": "a measured one from the Crystallography Open Database"}, "values": {"mean_charges_e": {"Pb": 1.13, "Zn": 0.97, "Ga": 1.3, "S": -0.96}, "mean_basin_volumes_Å3": {"Pb": 25.5, "Zn": 13.4, "Ga": 12.2, "S": 28.3}}, "ground_state": {"method": "r²SCAN", "program": "our DFT code", "energy_above_hull_meV_per_atom": 11, "magnetic_order": "none"}, "notes_on_the_results": {"notes": ["The remaining notes are on the crystal's structure and ground state.", "The ground state's band edges weren't searched for again with spin–orbit coupling, so its gap with that may be too wide."]}, "run_times": {"this_property": ["Our DFT code, r²SCAN single point with Bader charges (54 atoms, 40 k-points): 52 s on 16 vCPUs (AMD EPYC)."]}}